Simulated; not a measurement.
{"formula": "Ba2AmSnO6", "space_group": "Fm-3m", "property": "relaxed structure and formation energy", "method": {"name": "r²SCAN", "program": "dft", "known_error": "On compounds of Pa to Cm in our tests, with or without rVV10, it missed over 50 measured formation enthalpies by 0.07 to 0.08 eV per atom and 147 volumes by 2.2% on average."}, "notes": ["DFT took every step of the relaxation. No distortion of lower symmetry was looked for, except any that an order of spins or orbitals brings, so the crystal may be unstable against one.", "The values with spin–orbit coupling rest on a further run, with no atom moved and the spins started along c. All the others leave it out. With Pa to Cm we haven't tested the coupling's effect on the formation energy against measurement, and it can differ much between functionals and between programs.", "The hull is built from a list of measured and predicted phases of these elements, in the same method. Most of those were relaxed by a learned potential and then loosely by DFT, which in a few left the potential's cell as it was.", "In our tests the cohesive energies of Th to Cm missed by up to 1 eV per atom.", "The density takes Am's mass number as 243.", "Nearly all the compounds of Am from which the hull is built are copies of like elements' compounds, so a missing competing phase is likelier than usual.", "A partly filled 5f shell has several states in r²SCAN, and a calculation can end in one that is up to 0.1 eV per atom above the lowest, with another gap and another ranking of the magnetic orders. In our tests against measurement, r²SCAN bound trivalent americium too weakly, by about 0.8 eV for each Am atom, and tetravalent by 0.4. So it can make americium divalent where it really isn't.", "The moments on americium are the spins alone, without the orbital moment, which opposes the spin and is usually as large or larger. The real moments on americium, and their order, may be quite different, or they may vanish.", "Americium has no stable isotope, so this crystal is radioactive.", "r²SCAN can choose the wrong magnetic order, or give one to a crystal that really has none."], "values": {"formation_energy_eV_per_atom": -2.773, "energy_above_hull_meV_per_atom": 0, "cohesive_energy_eV_per_atom": 5.44, "band_gap_eV": 0.66, "gap_is_direct": false, "least_direct_gap_eV": 0.89, "density_g_per_cm3": 7.84, "volume_Å3_per_atom": 15.52, "magnetic_order": "ferromagnetic", "kind_of_order_is_decided_in_this_method": true, "net_moment_μB_per_formula_unit": 5.0, "formation_energy_with_spin_orbit_eV_per_atom": -2.813, "band_gap_with_spin_orbit_eV": 0.64, "dimensions_of_bonding": 3, "is_polar": false, "nearest_neighbours_Å": {"Sn–O": 2.07, "Am–O": 2.2, "Ba–O": 3.02}, "neighbours": {"Ba": "12 O at 3.02 Å [BaO₁₂ cuboctahedron]", "Am": "6 O at 2.20 Å [AmO₆ octahedron]", "Sn": "6 O at 2.07 Å [SnO₆ octahedron]", "O": "1 Sn at 2.07 Å, 1 Am at 2.20 Å and 4 Ba at 3.02 Å"}, "shortest_distances_of_other_pairs_Å": {"Ba–Am": 3.69, "Ba–Sn": 3.69}, "lowest_mixture_of_other_formulas": [{"formula": "BaAmO3", "space_group": "R-3c", "share_of_atoms": 0.5, "formation_energy_eV_per_atom": -3.08, "structure_is_by_analogy": true}, {"formula": "BaSnO3", "space_group": "Pm-3m", "share_of_atoms": 0.5, "formation_energy_eV_per_atom": -2.463, "structure_is_from": "the Materials Project"}], "energy_above_that_mixture_meV_per_atom": -2}, "structure": {"cell": {"a": 8.531}, "sites": [["Ba", "8c", 0.25, 0.25, 0.25], ["Am", "4a", 0, 0, 0], ["Sn", "4b", 0.5, 0.5, 0.5], ["O", "24e", 0.2578, 0, 0]], "relaxed_in": "r²SCAN", "before_relaxation": {"source": "a guess, made by putting other elements into another crystal's structure, with its cell estimated from like compounds, by learned potentials and a fit to DFT's volumes", "space_group": "Fm-3m", "cell": {"a": 8.508}, "sites": [["Ba", "8c", 0.25, 0.25, 0.25], ["Am", "4a", 0, 0, 0], ["Sn", "4b", 0.5, 0.5, 0.5], ["O", "24e", 0.2589, 0, 0]]}}, "notes_on_the_results": {"notes": ["Through its 12 O, Ba shares faces with 6 Ba, 4 Am and 4 Sn, and corners with 12 Ba. Through its 6 O, Am shares faces with 8 Ba, and corners with 6 Sn. Through its 6 O, Sn shares faces with 8 Ba, and corners with 6 Am.", "The formation energy is relative to bcc Ba, distorted double hcp Am (antiferromagnetic in r²SCAN, unlike the real metal), grey Sn and O₂ molecules.", "Another structure of this formula, one built by analogy with a form of Ba₂CeSnO₆, in space group Pn-3, lies 1 meV per atom above the crystal, which counts as a tie, and has nearly the same volume.", "The relaxed crystal is itself among the listed phases, one built by analogy with a form of Ba₂CeSnO₆.", "A distortion to a lower symmetry strains the crystal by up to 0.8% and shifts atoms by up to 0.04 Å, which is averaged out in the structure that is given. Before that averaging, Am has 6 O (4 at 2.17 and 2 at 2.25 Å).", "The band gap is indirect, from Γ to a point near k = (0.57, 0.54, 0). Both edges of the gap belong to the majority spin. The least direct gap within one spin lies at a point near k = (0.39, 0.39, 0). r²SCAN puts the filled 5f levels of americium too high and the empty ones too low, so the real gap may be much wider than r²SCAN's, as it was by 1.5 to 2 eV in our tests of three dioxides. Here k is in the reciprocal axes of the conventional cell."]}, "run_times": {"relaxation_and_ground_state": ["r²SCAN single point, 15 runs (spin-polarised): from 13 s (10 atoms, 5×5×5 k-mesh, light settings) to 63 s (20 atoms, 64 k-points, light settings) on 4 vCPUs (Intel Xeon), summing to 7.8 min.", "r²SCAN single point, 4 runs (spin-polarised): from 14 s (20 atoms, 64 k-points, light settings) to 52 s (20 atoms, 108 k-points) on 16 vCPUs (Intel Xeon), summing to 1.9 min.", "r²SCAN relaxation, 2 runs (10 atoms, spin-polarised): 8 s (6×6×6 k-mesh, 4 steps) and 30 s (5×5×5 k-mesh, 8 steps) on 16 vCPUs.", "r²SCAN single point with band energies (10 atoms, 6×6×6 k-mesh, bands at 96 k-points, spin-polarised): 9 s on 16 vCPUs (AMD EPYC).", "r²SCAN single point with band energies, 3 runs (10 atoms, spin-polarised): from 19 s (75 k-points, bands at 16 k-points) to 50 s (6×6×6 k-mesh, bands at 30 k-points) on 4 vCPUs (Intel Xeon), summing to 1.8 min.", "r²SCAN+SOC single point with band energies (10 atoms, 75 k-points, bands at 16 k-points): 24 s on 16 vCPUs (AMD EPYC).", "Together these used 89 vCPU-minutes."]}}